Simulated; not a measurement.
{"formula": "MgCdTe2", "space_group": "Pm", "property": "shifts of the vibrations at Γ with pressure", "method": {"name": "harmonic modes at Γ, from force constants by displacements in r²SCAN+rVV10, in cells with 2% less and more volume, with the shape and atoms relaxed", "program": "The DFT code, with our own scripts for the modes and their slopes", "known_error": "In our tests on 14 insulators without moments, half of 62 measured slopes, all under 10 cm⁻¹ per GPa, were met within 0.4, and nine in ten within 1.1."}, "notes": ["A Grüneisen parameter is −d ln ν/d ln V, and a slope is that times the frequency over the bulk modulus, both at zero pressure and 0 K.", "Under 50 cm⁻¹ neither a Grüneisen parameter nor a slope counts as a value, since a small error in the forces can change them much.", "In our tests, two codes' Grüneisen parameters differed by up to 0.15 for lines above 170 cm⁻¹, and mostly by up to 0.4 for those from 90 to 150, and none under 90 was compared. For a line near 90 cm⁻¹ that pressure softens fast, they were −5.9 and −4.4.", "Polar modes are taken at their transverse frequencies.", "The cell's angles change too, so the axes' changes needn't add up to the volume's.", "The values leave out spin–orbit coupling.", "The remaining notes are on the crystal's structure and ground state.", "The gap in r²SCAN+rVV10 is typically 20 to 30% too narrow, by our tests.", "With spin–orbit coupling a gap in r²SCAN+rVV10 is usually too narrow, so it needn't be nearer the real one than the gap without."], "caution": "The crystal's structure or ground state is in some doubt; see the notes after the results.", "structure": {"cell": {"a": 7.862, "b": 4.66, "c": 7.87, "beta": 108.48}, "sites": [["Mg", "1a", 0, 0, 0], ["Mg", "1b", 0.2502, 0.5, 0.2663], ["Cd", "1a", 0.5095, 0, 0.5082], ["Cd", "1b", 0.5025, 0.5, 0.003], ["Te", "1a", 0.1188, 0, 0.3823], ["Te", "1a", 0.6288, 0, 0.8831], ["Te", "1b", 0.1217, 0.5, 0.8805], ["Te", "1b", 0.6395, 0.5, 0.3842]], "relaxed_in": "r²SCAN+rVV10", "starting_structure": "a calculated one from the Alexandria database"}, "values": {"highest_mode_slope_cm-1_per_GPa": 10.9, "highest_mode_gruneisen_parameter": 0.9, "least_gruneisen_parameter_of_modes_from_50_cm-1": -0.6, "modes": [{"frequency_cm-1": 22, "symmetry": "A′", "allowed_in": "Raman and infrared", "gruneisen_parameter": null, "slope_cm-1_per_GPa": null, "kinetic_energy_and_motion": "Te 58%, Cd 36%"}, {"frequency_cm-1": 29, "symmetry": "A″", "allowed_in": "Raman and infrared", "gruneisen_parameter": null, "slope_cm-1_per_GPa": null, "kinetic_energy_and_motion": "Te 51%, Cd 46%"}, {"frequency_cm-1": 47, "symmetry": "A″", "allowed_in": "Raman and infrared", "gruneisen_parameter": null, "slope_cm-1_per_GPa": null, "kinetic_energy_and_motion": "Te 68%, Cd 25%"}, {"frequency_cm-1": 49, "symmetry": "A′", "allowed_in": "Raman and infrared", "gruneisen_parameter": null, "slope_cm-1_per_GPa": null, "kinetic_energy_and_motion": "Te 67%, Cd 30%"}, {"frequency_cm-1": 60, "symmetry": "A′", "allowed_in": "Raman and infrared", "gruneisen_parameter": -0.6, "slope_cm-1_per_GPa": -1.7, "kinetic_energy_and_motion": "Te 67%, Cd 28%"}, {"frequency_cm-1": 76, "symmetry": "A″", "allowed_in": "Raman and infrared", "gruneisen_parameter": 0.3, "slope_cm-1_per_GPa": 1.1, "kinetic_energy_and_motion": "Te 89%"}, {"frequency_cm-1": 105, "symmetry": "A′", "allowed_in": "Raman and infrared", "gruneisen_parameter": 0.6, "slope_cm-1_per_GPa": 2.7, "kinetic_energy_and_motion": "Te 82%"}, {"frequency_cm-1": 110, "symmetry": "A′", "allowed_in": "Raman and infrared", "gruneisen_parameter": 0.8, "slope_cm-1_per_GPa": 3.6, "kinetic_energy_and_motion": "Te 65%, Cd 31%"}, {"frequency_cm-1": 115, "symmetry": "A′", "allowed_in": "Raman and infrared", "gruneisen_parameter": 0.7, "slope_cm-1_per_GPa": 3.5, "kinetic_energy_and_motion": "Te 72%, Cd 24%; stretches Cd–Te"}, {"frequency_cm-1": 126, "symmetry": "A′", "allowed_in": "Raman and infrared", "gruneisen_parameter": 0.8, "slope_cm-1_per_GPa": 4.5, "kinetic_energy_and_motion": "Te 69%, Cd 28%; stretches Cd–Te"}, {"frequency_cm-1": 136, "symmetry": "A′", "allowed_in": "Raman and infrared", "gruneisen_parameter": 1.0, "slope_cm-1_per_GPa": 6.1, "kinetic_energy_and_motion": "Cd 54%, Te 45%; stretches Cd–Te"}, {"frequency_cm-1": 138, "symmetry": "A′", "allowed_in": "Raman and infrared", "gruneisen_parameter": 1.2, "slope_cm-1_per_GPa": 7.6, "kinetic_energy_and_motion": "Te 51%, Cd 48%; stretches Cd–Te"}, {"frequency_cm-1": 140, "symmetry": "A″", "allowed_in": "Raman and infrared", "gruneisen_parameter": 1.1, "slope_cm-1_per_GPa": 6.6, "kinetic_energy_and_motion": "Cd 50%, Te 50%; stretches Cd–Te"}, {"frequency_cm-1": 148, "symmetry": "A′", "allowed_in": "Raman and infrared", "gruneisen_parameter": 1.4, "slope_cm-1_per_GPa": 8.8, "kinetic_energy_and_motion": "Te 56%, Cd 43%; stretches Cd–Te"}, {"frequency_cm-1": 150, "symmetry": "A″", "allowed_in": "Raman and infrared", "gruneisen_parameter": 1.8, "slope_cm-1_per_GPa": 11.6, "kinetic_energy_and_motion": "Te 55%, Cd 45%; stretches Cd–Te"}, {"frequency_cm-1": 206, "symmetry": "A′", "allowed_in": "Raman and infrared", "gruneisen_parameter": 0.66, "slope_cm-1_per_GPa": 6.0, "kinetic_energy_and_motion": "Mg 92%; stretches Mg–Te"}, {"frequency_cm-1": 222, "symmetry": "A′", "allowed_in": "Raman and infrared", "gruneisen_parameter": 0.0, "slope_cm-1_per_GPa": 0.0, "kinetic_energy_and_motion": "Mg 86%; stretches Mg–Te"}, {"frequency_cm-1": 237, "symmetry": "A″", "allowed_in": "Raman and infrared", "gruneisen_parameter": 0.71, "slope_cm-1_per_GPa": 7.4, "kinetic_energy_and_motion": "Mg 86%; stretches Mg–Te"}, {"frequency_cm-1": 259, "symmetry": "A″", "allowed_in": "Raman and infrared", "gruneisen_parameter": 0.89, "slope_cm-1_per_GPa": 10.2, "kinetic_energy_and_motion": "Mg 91%; stretches Mg–Te"}, {"frequency_cm-1": 259, "symmetry": "A′", "allowed_in": "Raman and infrared", "gruneisen_parameter": 0.38, "slope_cm-1_per_GPa": 4.4, "kinetic_energy_and_motion": "Mg 86%; stretches Mg–Te"}, {"frequency_cm-1": 273, "symmetry": "A′", "allowed_in": "Raman and infrared", "gruneisen_parameter": 0.9, "slope_cm-1_per_GPa": 10.9, "kinetic_energy_and_motion": "Mg 91%; stretches Mg–Te"}], "bulk_modulus_GPa": 23, "percent_change_of_axes_for_1_percent_of_volume": {"a": 0.46, "b": 0.12, "c": 0.46}}, "ground_state": {"method": "r²SCAN+rVV10", "program": "dft", "energy_above_hull_meV_per_atom": 71, "magnetic_order": "none"}, "notes_on_the_results": {"notes": ["A separate calculation of its harmonic spectrum, by frozen waves, found no imaginary mode at its own wavevectors.", "The remaining notes are on the crystal's structure and ground state.", "Another structure of this formula, one from the Materials Project in space group R3m, lies 68 meV per atom below the crystal."]}, "run_times": {"this_property": ["r²SCAN+rVV10 relaxation in a fixed cell, 7 runs (8 atoms, 128 k-points): from 8 s (1 step) to 28 s (4 steps) on 16 vCPUs, summing to 2.5 min.", "r²SCAN+rVV10 finite-difference Γ-point phonons with their ground state, 3 runs (8 atoms, 54 k-points): 47 s to 4.2 min each on 16 vCPUs, summing to 7.2 min.", "Together these used 2.6 vCPU-hours."]}}